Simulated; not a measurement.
{"property": "capture of carriers at a defect's level", "host": "α-quartz SiO₂", "formula": "SiO2", "space_group": "P3_221", "defect": "Os on a site of Si", "symbol": "Os_Si", "level": "(+1/0)", "series": ["Capture at the levels of Os_Si in α-quartz SiO₂", "Capture at the (+1/0) level of Os_Si in α-quartz SiO₂, alone and with a neighbouring defect", "Capture at the (+1/0) level of defects on a site of Si in α-quartz SiO₂", "Capture at the (+1/0) level of Os on a cation's site, in several hosts"], "method": "Every value is calculated by DFT, and not measured, in our plane-wave PAW DFT code. Each is under its method's name: the screened hybrid HSE06; DD-r²SCAN, which is r²SCAN with a share of 1/ε∞ = 0.417 of unscreened exact exchange; the middle-range hybrid HISS; or plain r²SCAN, whose gap is too narrow. The cell has 144 sites, on r²SCAN's lattice, with one mean-value k-point and smooth cutoffs centred on 510 eV (HSE06 and HISS) and 540 eV (DD-r²SCAN and r²SCAN). Each charge's start came from a search of many sites, shapes and spins in r²SCAN and HSE06. HSE06 relaxed those starts. To find two states that a downhill path joins, one charge's structure is then given the other charge and relaxed. Each method relaxed both states at those spins, and followed each along the line through the minima, with closed shells kept unpolarised. Lower electronic states were searched for at both minima's structures, and not at the other points. The points take a looser SCF tolerance than the default, which moved a test's energy by under 0.2 meV. Where the carrier leaves its orbital on the defect, the difference of the two curves is extended as a straight line. Levels have Kumagai and Oba's correction (Phys. Rev. B 89, 195205), and count from that method's own band edges. The ions beyond the cell are added, as a second vibration that a point charge displaces, to the relaxation energies, Huang–Rhys factors, light, barriers and cross-sections. Cross-sections follow Alkauskas, Yan and Van de Walle (Phys. Rev. B 90, 075202), on each method's anharmonic curves. All take HSE06's electron–phonon coupling with the bands within 26 meV of the edge, uncorrected for the cell's charge, and a point charge's Sommerfeld factor at HSE06's harmonic mean mass. That analysis is by our own code. There is no spin–orbit coupling, dispersion term, vibrational entropy or narrowing of the gap by vibrations.", "lab_check": {"result": "This kind missed most of the marks that were set before it was compared with measurements. Only its levels passed. The figures are HSE06's, mostly for Si, Ge and GaN, and no gate oxide or silicon nitride was checked.", "levels": "Passed in HSE06 and DD-r²SCAN, and missed in the other two. 55 of 57 were found, and missed by 0.13 eV on average (10% of the gap), and by up to 0.67. DD-r²SCAN's missed by 0.13, HISS's by 0.18 and r²SCAN's by 0.28. Differences within a host missed by 0.14 eV, which is 90% of their mean size, though those over 0.2 eV had the right sign in 93% of pairs. The only three in oxides (Ga₂O₃ and ZnO) were all about 0.4 eV too shallow (34 to 71% of their depth). HSE06's gaps of GaN and AlN are 8% too narrow, and the other hybrids' 5 to 16% too wide. Oxides' gaps may be further off.", "relaxation_energies": "Missed. 20 were too large by 0.17 eV on average (53% of the measured mean), as an offset and not a factor, and the other hybrids' were larger still. In GaN about 0.07 eV of that comes from how the measured ones are defined. Changes within a host were good to 28%, and those over 0.1 eV had the right sign in 96% of pairs. Ten phonon energies were 37% too low, largely as they leave out the ions beyond the cell.", "light": "Missed. All 16 energies were too low, by 0.45 eV on average (17%; DD-r²SCAN's missed by 12% and HISS's by 11%) and by up to 1.3 in ZnO, though changes over 0.2 eV within a host all had the right sign. Ten widths in GaN were within 11% on average, but their order was unreliable.", "cross_sections": "Missed badly. 30 of 44 got a value. The 16 that release under three times their relaxation energy were off by a median factor of 10, and by up to 10⁵. The other 14 were off by a median factor of about 6,000, and by up to 10¹⁰ or more, nearly all too low, as were all 7 at attractive centres.", "barriers": "Missed. The cross-sections' own had a value for only 11, which missed by 0.02 eV on average, or as much as their size. Of the 16 classical barriers on the curves, 8 were under 0.1 eV, and the rest were 0.12 to 2.3 eV. So a high barrier or a small cross-section here doesn't show that the real capture is slow."}, "known_error": "A random sample, of 69 levels of 25 defects, was repeated in HSE06 in a cell about twice as large, at one k-point. In gaps over 2 eV the levels moved by 0.3% of the gap on average, the relaxation energies by 1.5% of their mean and the barriers by 5% of theirs. In narrower gaps those were 1.3%, 7% and 27%, the last mostly in a few cases. Cross-sections typically moved under twofold, but at worst by over 10⁵ (in Ge). By the later, fuller set of those repeats, about one in nine distances between the minima, and one in seven Huang–Rhys factors, moved by 10% or more. Searching 26 crossings in all coordinates changed their barriers by about 20% of their mean, and lowered 5 by over 0.1 eV. In a small cell, VASP's HSE06 repeated 172 sums of the two relaxation energies to 0.3% of their mean in the wider gaps, and to 0.5% in the narrower. In one more it ended in another electronic state, and was 55% higher. A barrier that rests on an extended curve is rough. Searching 47 defects again, with three times the random moves, found a state that was over 0.1 eV lower at 5 of their 154 stable charges (3%), all in oxides.", "definitions": "Q is the mass-weighted distance along the straight line from the higher charge's minimum (x = 0) to the lower's (x = 1). A charge's relaxation energy is its energy at the other's structure above its own minimum. Its phonon energy is from the cell's curvature along Q about that minimum, and its Huang–Rhys factor counts the phonons in its relaxation. A barrier on the curves is the least classical energy at which the two states meet, with the carrier at its band's edge. Tunnelling or a crossing off the line can make a real activation energy far lower, and a repulsive centre's field adds to it. Marcus's is (released − λ)²/4λ, for the mean relaxation energy λ, where the two are within twofold. A capture is inverted if it releases more than the final charge's relaxation energy. Light's energies are vertical ones, between the level and that band's edge. They're given where they lie in the gap and both charges keep the carrier on the defect, and don't show that it glows. A width is at half height, for a Gaussian. It takes one vibration along the line for all those in the cell, and so is narrower than they would give wherever soft and stiff ones both take part. A cross-section is for direct capture by many phonons alone, into one final structure, and is the coefficient over √(3kT/m), with the density-of-states mass. It leaves out capture through excited or hydrogen-like states, other vibrations, Auger capture and light, so a real one can be far larger. The carrier is taken to be in its band, though many oxides trap holes by themselves. A host's atom between the sites, with an empty site beside it, has sometimes just swung aside by about 1 Å, with its bonds whole. A small v is a vacancy.", "notes_with_values_in_HSE06_unless_they_name_another_method": ["Some of these results are doubtful; see the notes after them."], "band_gap_eV": {"HSE06": 7.82, "DD-r²SCAN": 10.58, "HISS": 8.97, "r²SCAN": 6.61}, "level_above_valence_band_eV": {"HSE06": 3.15, "DD-r²SCAN": 4.59, "HISS": 3.62, "r²SCAN": 2.53}, "distance_between_the_minima_u½Å": {"HSE06": 3.31, "DD-r²SCAN": 3.43, "HISS": 3.48, "r²SCAN": 3.23}, "longest_move_of_an_atom_Å": {"HSE06": 0.27, "DD-r²SCAN": 0.27, "HISS": 0.27, "r²SCAN": 0.26}, "part_of_each_relaxation_energy_from_ions_beyond_the_cell_eV": 0.33, "states": [{"charge": 1, "net_spin_μB": 1, "structure_in_HSE06": "One Os lies on a 4-fold site of Si, with 4 O at 1.80 to 1.83 Å.", "relaxation_energy_eV": {"HSE06": 1.11, "DD-r²SCAN": 1.19, "HISS": 1.18, "r²SCAN": 1.06}, "phonon_energy_meV": {"HSE06": 22, "DD-r²SCAN": 23, "HISS": 22, "r²SCAN": 22}, "Huang_Rhys_factor": {"HSE06": 37.0, "DD-r²SCAN": 40.0, "HISS": 41.0, "r²SCAN": 35.0}}, {"charge": 0, "net_spin_μB": 0, "structure_in_HSE06": "One Os lies on a 4-fold site of Si, with 4 O at 1.82 to 1.92 Å.", "relaxation_energy_eV": {"HSE06": 1.15, "DD-r²SCAN": 1.23, "HISS": 1.22, "r²SCAN": 1.1}, "phonon_energy_meV": {"HSE06": 28, "DD-r²SCAN": 28, "HISS": 28, "r²SCAN": 28}, "Huang_Rhys_factor": {"HSE06": 32.0, "DD-r²SCAN": 34.0, "HISS": 34.0, "r²SCAN": 30.0}}], "electron_capture": {"reaction": "Os_Si(+1) + e⁻ → Os_Si(0)", "centre": "attractive", "energy_released_eV": {"HSE06": 4.67, "DD-r²SCAN": 5.99, "HISS": 5.35, "r²SCAN": 4.08}, "barrier_rests_on_an_extended_curve_in": "HSE06, DD-r²SCAN, HISS and r²SCAN", "barrier_on_the_curves_eV": {"HSE06": "over 2.5", "DD-r²SCAN": "over 2.5", "HISS": "over 2.5", "r²SCAN": "over 2.5"}, "Marcus's_barrier_eV": {"HSE06": "over 2.5", "DD-r²SCAN": "over 2.5", "HISS": "over 2.5", "r²SCAN": 2.09}, "emitted_light_eV": {"HSE06": 3.52, "DD-r²SCAN": 4.77, "HISS": 4.14, "r²SCAN": 2.98}, "its_width_at_0_K_eV": {"HSE06": 0.56, "DD-r²SCAN": 0.57, "HISS": 0.57, "r²SCAN": 0.56}, "absorbed_light_that_frees_the_carrier_eV": {"HSE06": 5.78, "DD-r²SCAN": 7.18, "HISS": 6.53, "r²SCAN": 5.13}, "doubts_on_the_cross_section": "In HSE06 the capture releases over three times its relaxation energy, where one vibration gives far too little, and other routes usually take over. An attractive centre often captures much faster through its hydrogen-like states.", "direct_multiphonon_cross_section_at_300_K_cm²": {"HSE06": "under 1e-24", "DD-r²SCAN": "under 1e-24", "HISS": "under 1e-24", "r²SCAN": "under 1e-24"}, "in_HSE06": {"coupling_eV_per_u½Å": 0.005, "coupling_taken_at": "Os_Si(0)", "Sommerfeld_factor_at_300_K": 25.0}}, "hole_capture": {"reaction": "Os_Si(0) + h⁺ → Os_Si(+1)", "centre": "neutral", "energy_released_eV": {"HSE06": 3.15, "DD-r²SCAN": 4.59, "HISS": 3.62, "r²SCAN": 2.53}, "barrier_rests_on_an_extended_curve_in": "HSE06, DD-r²SCAN, HISS and r²SCAN", "barrier_on_the_curves_eV": {"DD-r²SCAN": "over 2.5"}, "Marcus's_barrier_eV": {"HSE06": 0.9, "DD-r²SCAN": 2.37, "HISS": 1.23, "r²SCAN": 0.49}, "emitted_light_eV": {"HSE06": 2.04, "DD-r²SCAN": 3.4, "HISS": 2.44, "r²SCAN": 1.48}, "its_width_at_0_K_eV": {"HSE06": 0.58, "DD-r²SCAN": 0.59, "HISS": 0.59, "r²SCAN": 0.57}, "absorbed_light_that_frees_the_carrier_eV": {"HSE06": 4.3, "DD-r²SCAN": 5.82, "HISS": 4.84, "r²SCAN": 3.63}, "direct_multiphonon_cross_section_at_300_K_cm²": {"HSE06": 4.3e-23, "DD-r²SCAN": "under 1e-24", "HISS": "under 1e-24", "r²SCAN": 3.8e-20}, "in_HSE06": {"coupling_eV_per_u½Å": 0.0042, "coupling_taken_at": "Os_Si(+1)", "Sommerfeld_factor_at_300_K": 1.0, "coefficient_at_300_K_cm³_per_s": 2.5e-16, "cross_section_cm²": {"150 K": 1.3e-23, "450 K": 1.9e-22}, "its_activation_energy_near_300_K_eV": 0.07}}, "agreement_between_methods": {"the_level_lies": {"in the gap's lower half": "HSE06, DD-r²SCAN, HISS and r²SCAN"}, "the_lower_barrier_on_the_curves_is": {"the hole's": "HSE06, HISS and r²SCAN", "neither, within 0.05 eV or both too high": "DD-r²SCAN"}, "the_electron's_capture_is": {"inverted": "HSE06, DD-r²SCAN, HISS and r²SCAN"}, "the_hole's_capture_is": {"inverted": "HSE06, DD-r²SCAN, HISS and r²SCAN"}, "range_of_λ_among_the_hybrids_as_percent_of_its_mean": 6}, "atoms_in_HSE06": {"orbital_that_takes_the_carrier": "By Löwdin's projections at x = 0.5 and one k-point, which can make like atoms differ, it has 64% on Os1 (mostly d), 9% on O3 (mostly p), 9% on O1 (mostly p), 8% on O4 (mostly p) and 5% on O2 (mostly p), and 0% on the half of the atoms that is furthest from the defect.", "bonds_and_near_distances_that_change_most_Å_from_+1_to_0": ["Os1–O3 1.825 → 1.920", "O1–Os1 1.800 → 1.866", "Si1–O3 1.672 → 1.608", "Os1–O4 1.826 → 1.875", "Si3–O1 1.675 → 1.627", "Si2–O2 1.674 → 1.636"], "columns": "atom | place at x = 0, in Å from the defect's middle | move to x = 1, in Å | moments at x = 0 and 1, in μB | Bader charges likewise", "nearest_atoms": ["Os1 | 0.00 0.00 0.00 | -0.11 0.02 -0.12 | 0.63 0.00 | 2.30 1.97", "O1 | -1.02 -0.64 1.33 | 0.12 0.17 0.17 | 0.08 0.00 | -1.21 -1.33", "O2 | -0.06 -1.23 -1.31 | -0.05 -0.08 -0.04 | 0.08 0.00 | -1.21 -1.30", "O3 | 1.42 0.67 0.93 | 0.04 -0.04 -0.14 | 0.09 0.00 | -1.21 -1.34", "O4 | -0.13 1.55 -0.96 | -0.01 0.18 0.07 | 0.09 0.00 | -1.21 -1.31", "Si1 | 2.52 -0.13 1.90 | -0.08 0.03 -0.07 | 0.01 0.00 | 3.34 3.33", "Si2 | 1.06 -2.34 -1.88 | -0.01 -0.01 0.02 | 0.01 0.00 | 3.34 3.34", "Si3 | -2.55 -0.24 1.90 | 0.10 0.02 0.03 | 0.01 0.00 | 3.34 3.33"]}, "curves_in_HSE06": {"columns": "x | Q in u½Å | the cell's energy in eV above its own minimum, of Os_Si(+1) | of Os_Si(0). Brackets mark a point that the curve leaves out, as one charge's electrons are changing their state there or before it, and a dash one that wasn't obtained.", "points": ["-1.87 | -6.17 | 2.634 | –", "-1.43 | -4.74 | 1.442 | (3.493)", "-0.97 | -3.22 | 0.620 | 2.433", "0.00 | 0.00 | 0.000 | 0.818", "0.25 | 0.83 | 0.043 | 0.495", "0.50 | 1.65 | 0.178 | 0.236", "0.75 | 2.48 | 0.420 | 0.063", "1.00 | 3.31 | 0.780 | 0.000", "1.38 | 4.57 | 1.572 | 0.159", "1.74 | 5.74 | (2.399) | 0.609", "2.10 | 6.96 | – | 1.399", "2.50 | 8.27 | – | 2.588"]}, "host_crystal": {"primitive_cell_Å": ["4.9192 0.0000 0.0000", "-2.4596 4.2602 0.0000", "0.0000 0.0000 5.4160"], "supercell_matrix": [[-2, 1, 0], [-2, -3, 0], [2, 1, 2]], "nearest_image_Å": 13, "means_over_directions_in_r²SCAN": {"optical_permittivity": 2.4, "static_permittivity": 4.5, "mean_longitudinal_optical_phonon_meV": 124}, "masses_of_one_band_and_valley_in_HSE06": {"electron": {"density_of_states": 0.49, "harmonic_mean": 0.49}, "hole": {"density_of_states": 4.2, "harmonic_mean": 3.0}}}, "notes_on_the_results": {"notes_with_values_in_HSE06_unless_they_name_another_method": ["In the search for starts Os_Si(0) had another spin within 0.1 eV, so its spin is undecided.", "A level that involves a strongly relaxed state can depend on the cell. "]}, "run_times": ["HSE06 relaxation and search for lower electronic states in our DFT code, 3 runs (144 atoms): 36 to 46 s each on one H200.", "HSE06 in our DFT code: both charges' relaxations, the points of both curves, and the searches for lower electronic states (144 atoms): 256 s on one H200.", "HSE06 relaxation of the perfect supercell, and band edges in the primitive cell, in our DFT code (144 atoms): 15 s on one H200.", "HSE06 electron–phonon couplings with the band edges in our DFT code (144 atoms): 104 s on one H200.", "DD-r²SCAN in our DFT code: both charges' relaxations, the points of both curves, and the searches for lower electronic states (144 atoms): 346 s on one H200.", "DD-r²SCAN relaxation of the perfect supercell, and band edges in the primitive cell, in our DFT code (144 atoms): 14 s on one H200.", "HISS in our DFT code: both charges' relaxations, the points of both curves, and the searches for lower electronic states (144 atoms): 277 s on one H200.", "HISS relaxation of the perfect supercell, and band edges in the primitive cell, in our DFT code (144 atoms): 24 s on one H200.", "r²SCAN in our DFT code: both charges' relaxations, the points of both curves, and the searches for lower electronic states (144 atoms): 786 s on 32 vCPUs (AMD EPYC).", "r²SCAN relaxation of the perfect supercell, and band edges in the primitive cell, in our DFT code (144 atoms): 10 s on 32 vCPUs (AMD EPYC)."]}